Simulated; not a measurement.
{"formula": "FePtCu2", "space_group": "Pmm2", "property": "magnetocrystalline anisotropy and orbital moments", "method": {"name": "r²SCAN with spin–orbit coupling, in the projected form, by second variation, summed by tetrahedra", "program": "dft", "known_error": "On 20 ferromagnetic metals in our tests, given their measured structures and orders, it had the measured easy direction for 16 and the anisotropy constant within a factor of two for 10, but another order can reverse its sign. r²SCAN has no unique form for spins that can tilt. On 60 random magnets with small cells, in the DFT code but with smearing, older PAW data and coarser k-meshes, the spin–orbit part in its multicollinear form, which we trust less, differed from the projected form's by a median of 21%, and had the other sign for 6. In the projected form, second variation came within 10% of self-consistent runs for 56 of the 58 of those that had both."}, "notes": ["These values belong to the calculated collinear order, which may well not be the real one, and another order would have others.", "With so heavy an element, second variation can be a third off a self-consistent result.", "The anisotropy is for 0 K, and includes the dipolar energy. We haven't tested the orbital moments against measurements.", "An element's sites are numbered as they come in the structure.", "The remaining notes are on the crystal's structure and ground state.", "r²SCAN puts the magnetic metals Cr, Fe and Co too low in energy beside many of their compounds, so one that has been made can seem unstable, most of all where that element is among its competing phases.", "r²SCAN can give a metal moments that are too large, or that the real one lacks, and can choose the wrong order."], "caution": "The crystal's structure or ground state is in some doubt; see the notes after the results.", "values": {"anisotropy_constant_MJ_per_m3": 1.02, "anisotropy_energy_meV_per_magnetic_atom": 0.33, "easy_axis": "c", "hard_axis": "b", "direction_is_clear_of_the_k_point_error": true, "orbital_moments_μB": {"spins along c": {"Fe": 0.061, "Pt": 0.058, "Cu1": 0.004, "Cu2": 0.004}, "spins along a": {"Fe": 0.055, "Pt": 0.074, "Cu1": 0.007, "Cu2": 0.005}}}, "structure": {"cell": {"a": 2.678, "b": 3.64, "c": 5.256}, "sites": [["Fe", "1a", 0, 0, 0], ["Pt", "1d", 0.5, 0.5, 0.2474], ["Cu", "1a", 0, 0, 0.5187], ["Cu", "1d", 0.5, 0.5, 0.745]], "relaxed_in": "r²SCAN", "starting_structure": "a calculated one from the Alexandria database"}, "ground_state": {"method": "r²SCAN", "program": "dft", "energy_above_hull_meV_per_atom": 70, "magnetic_order": "antiferromagnetic", "kind_of_order_is_decided_in_this_method": false}, "notes_on_the_results": {"notes": ["In the calculated order, spins are parallel out to 4.52 Å, and opposed in all of the Fe–Fe pairs at 5.26 Å and in none at 5.36 Å. The real crystal's pattern can be another.", "Spin–orbit coupling is added to the collinear state by second variation. In r²SCAN the spin moments within atomic spheres are Fe ±3.22, Pt ±0.27, Cu2 ±0.05 μB.", "The easiest direction is c. Spins along a cost 0.327 meV per magnetic atom more, and along b, the hardest, 0.806. The barrier between the first two is K = 1.02 MJ/m³, to within about 0.12 from the k-points and how they are summed.", "In meV per magnetic atom, the energy along a less that along c is made of +0.47 from spin–orbit coupling in second variation with smearing, +0.02 from removing the smearing and −0.16 from the dipolar fields between the atoms (without a sample's shape). Half the change in each element's spin–orbit energy is Fe +0.08, Pt +0.49, Cu +0.03. That splits what two elements cause together equally between them, and would add up to the first part if second order were exact.", "Orbital moments are means over a site's atoms, projected on orthogonalised (Löwdin) atomic orbitals, in second variation, and positive where parallel to the atom's spin.", "The dipolar part is summed over the spin density of the run without spin–orbit coupling. It leaves out each atom's field on itself, taking an atom to be all the points that lie nearest to it.", "In its projected form, r²SCAN sees the spin density only along the direction that is being tested, so a tilt of the spins away from that direction has no exchange field.", "The finest k-mesh has 10,584 points. The directions' energies are summed on it by tetrahedra, which have no smearing but converge more slowly with the k-mesh. The density, the spin and orbital moments and the elements' shares have a Gaussian smearing of 0.1 eV. The PAW data and the cutoff, of 627 eV, are the defaults of the DFT code.", "The remaining notes are on the crystal's structure and ground state.", "The magnetic order is undecided, since the lowest states are too close to rank with confidence."]}, "run_times": {"this_property": ["r²SCAN single point (8 atoms, 392 k-points, spin-polarised): 22 s on 8 vCPUs (Intel Xeon).", "NumPy and SciPy, dipolar sum over the spin density: 2 s on 8 vCPUs (Intel Xeon).", "r²SCAN single point with force-theorem magnetic anisotropy, continued from the converged state, 2 runs (8 atoms, 392 k-points, spin-polarised): 4.0 min (3,136-point k-mesh for the non-self-consistent bands) and 9.4 min (10,584-point k-mesh for the non-self-consistent bands) on 8 vCPUs (Intel Xeon).", "Together these used 1.9 vCPU-hours."]}}